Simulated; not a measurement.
{"formula": "C16H12CoN2O4", "space_group": "Cc", "property": "effective masses", "method": {"name": "r²SCAN+rVV10 without spin–orbit coupling or phonons, as the bare bands' conductivity masses, averaged over each edge's carriers at 300 K", "program": "The DFT code and BoltzTraP2 26.3.1", "known_error": "We have no test on magnets or on bands as narrow as its holes', whose masses depend strongly on the functional, and whose real carriers often hop as small polarons."}, "notes": ["A carrier's mass is the harmonic mean over directions.", "The distance to the next band is the least at one k-point, among the states within 0.1 eV of the edge.", "A density-of-states mass is that of one band with both spins which would hold as many carriers.", "The moments are held in their order, which a real crystal may have lost at 300 K. Another order, even of nearly the same energy, can halve or double a heavy mass.", "Coordinates of k are in the reciprocal axes of the conventional cell.", "The remaining notes are on the crystal's structure and ground state.", "Without a U, the gap in r²SCAN+rVV10 of a compound with moments on an open d shell can be several times too narrow.", "r²SCAN+rVV10 can choose the wrong magnetic order, or give one to a crystal that really has none."], "caution": "Some of these results are doubtful; see the notes after them.", "values": {"electron_mass_mₑ": 1.3, "electron_masses_by_direction_mₑ": {"at 15° from the normal to the ab plane": 0.52, "at 15° from a": 3.8, "along b": 14}, "electron_density_of_states_mass_mₑ": 1.3, "effective_density_of_conduction_states_at_300_K_per_cm3": 3.6e+19, "conduction_bottom_at": "Γ", "distance_to_the_next_conduction_band_of_its_spin_eV": 0.28, "distance_to_the_conduction_bottom_of_the_other_spin_eV": 0.34, "hole_mass_mₑ": 6.9, "hole_masses_by_direction_mₑ": {"at 2° from c": 4.6, "at 2° from the normal to the bc plane": 8.6, "along b": 9.9}, "hole_density_of_states_mass_mₑ": 4.7, "effective_density_of_valence_states_at_300_K_per_cm3": 2.6e+20, "valence_top_at": "near k = (0.2, 1, 0.18)", "distance_to_the_next_valence_band_of_its_spin_eV": 0.0, "distance_to_the_valence_top_of_the_other_spin_eV": 0.57}, "structure": {"cell": {"a": 9.818, "b": 22.293, "c": 8.709, "beta": 129.34}, "sites": [["N", "4a", 0.0053, 0.0535, -0.0133], ["N", "4a", 0.1777, 0.3644, 0.2995], ["H", "4a", 0.0232, 0.473, 0.219], ["H", "4a", 0.1038, 0.2874, 0.8015], ["H", "4a", 0.0841, 0.3009, 0.0786], ["H", "4a", 0.1145, 0.088, 0.6558], ["H", "4a", 0.119, 0.1315, 0.148], ["H", "4a", 0.1585, 0.3579, 0.6715], ["H", "4a", 0.2547, 0.4232, 0.5258], ["H", "4a", 0.3322, 0.0797, 0.4698], ["H", "4a", 0.3373, 0.0918, 0.0136], ["H", "4a", 0.4081, 0.4717, 0.8477], ["H", "4a", 0.4528, 0.2966, 0.9469], ["H", "4a", 0.4808, 0.2688, 0.703], ["Co", "4a", 0.3198, 0.4027, 0.2336], ["C", "4a", 0.0156, 0.244, 0.5337], ["C", "4a", 0.0436, 0.2484, 0.7054], ["C", "4a", 0.041, 0.2732, 0.2805], ["C", "4a", 0.0651, 0.2874, 0.453], ["C", "4a", 0.0955, 0.4429, 0.882], ["C", "4a", 0.0985, 0.3121, 0.2091], ["C", "4a", 0.1223, 0.0394, 0.6609], ["C", "4a", 0.1232, 0.0829, 0.1592], ["C", "4a", 0.1412, 0.3433, 0.5413], ["C", "4a", 0.1955, 0.3797, 0.4613], ["C", "4a", 0.244, -0.0095, 0.3409], ["C", "4a", 0.2416, 0.0534, 0.3365], ["C", "4a", 0.361, 0.0438, 0.0228], ["C", "4a", 0.4887, 0.3003, 0.2716], ["C", "4a", 0.4912, 0.0203, 0.2004], ["C", "4a", 0.5059, 0.5067, 0.4894], ["O", "4a", 0.0672, 0.3884, 0.8803], ["O", "4a", 0.2174, 0.4705, 0.045], ["O", "4a", 0.422, 0.3475, 0.1603], ["O", "4a", 0.5057, 0.2944, 0.4248]], "relaxed_in": "r²SCAN+rVV10", "starting_structure": "a measured one from the Crystallography Open Database"}, "ground_state": {"method": "r²SCAN+rVV10", "program": "dft", "energy_above_hull_meV_per_atom": 224, "magnetic_order": "ferromagnetic", "kind_of_order_is_decided_in_this_method": false}, "notes_on_the_results": {"notes": ["The gap of these bands, 1.25 eV, is well under HSE06's, 2.96, but HSE06 can overstate the gaps of such compounds, so either may be the nearer.", "The remaining notes are on the crystal's structure and ground state.", "The crystal's relaxation moved far from the starting structure.", "Its volume ends 7% smaller and its cell's a ends 16% shorter than in the measured structure from which it began.", "The magnetic order is undecided, since the lowest states are too close to rank with confidence.", "The gap depends on the order: in r²SCAN+rVV10 and on the same k-points, another state, with opposed spins and no net moment, has a gap that is 0.17 eV wider."]}, "run_times": {"this_property": ["r²SCAN+rVV10 single point with band energies, 6 runs (70 atoms, 60 k-points, spin-polarised): from 49 s (bands at 1 k-point) to 7.9 min (bands at 320 k-points) on 16 vCPUs (AMD EPYC), summing to 28 min.", "BoltzTraP2, band interpolation and Boltzmann transport (70 atoms, 9 bands, 461 irreducible k-points): 3 s on 4 vCPUs (AMD EPYC).", "Together these used 7.4 vCPU-hours."]}}